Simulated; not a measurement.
{"formula": "MgTe6O13", "space_group": "R-3", "property": "effective masses", "method": {"name": "r²SCAN without spin–orbit coupling or phonons, as the bare bands' conductivity masses, averaged over each edge's carriers at 300 K", "program": "The DFT code and BoltzTraP2 26.3.1"}, "notes": ["A carrier's mass is the harmonic mean over directions.", "The distance to the next band is the least at one k-point, among the states within 0.1 eV of the edge.", "Spin–orbit coupling on its heavy atoms can change the masses markedly.", "Coordinates of k are in the reciprocal axes of the conventional cell.", "The remaining notes are on the crystal's structure and ground state.", "The gap in r²SCAN is typically 20 to 30% too narrow, by our tests."], "caution": "Some of these results are doubtful; see the notes after them.", "structure": {"cell": {"a": 10.205, "c": 19.148}, "sites": [["Mg", "6c", 0, 0, 0.2434], ["Te", "18f", 0.0624, 0.2321, 0.9088], ["Te", "18f", 0.0832, 0.238, 0.4042], ["O", "6c", 0, 0, 0.412], ["O", "18f", 0.0021, 0.2524, 0.5528], ["O", "18f", 0.0516, 0.1921, 0.8136], ["O", "18f", 0.055, 0.183, 0.0693], ["O", "18f", 0.091, 0.8873, 0.307]], "relaxed_in": "r²SCAN", "starting_structure": "a measured one from the Crystallography Open Database"}, "values": {"electron_mass_mₑ": 4.5, "electron_masses_by_direction_mₑ": {"in the ab plane": 4.1, "along c": 5.7}, "electron_density_of_states_mass_mₑ": 5.1, "effective_density_of_conduction_states_at_300_K_per_cm3": 2.9e+20, "conduction_bottom_at": "zone-boundary point k = (0, 0, 1.5)", "distance_to_the_next_conduction_band_eV": 0.05, "hole_mass_mₑ": 5.2, "hole_masses_by_direction_mₑ": {"in the ab plane": 4.3, "along c": 9.3}, "hole_density_of_states_mass_mₑ": 10, "effective_density_of_valence_states_at_300_K_per_cm3": 8e+20, "valence_top_at": "near k = (0.4, 0.18, 0.49)", "distance_to_the_next_valence_band_eV": 0.0}, "ground_state": {"method": "r²SCAN", "program": "dft", "energy_above_hull_meV_per_atom": 1, "magnetic_order": "none"}, "notes_on_the_results": {"on_the_method": {"known_error": "We have no test on bands as narrow as its electrons' and holes', whose masses depend strongly on the functional, and whose real carriers often hop as small polarons."}}, "run_times": {"this_property": ["r²SCAN single point with band energies, 6 runs (40 atoms, 3×3×3 k-mesh): from 9 s (bands at 1 k-point) to 1.8 min (bands at 270 k-points) on 16 vCPUs (AMD EPYC), summing to 6.4 min.", "BoltzTraP2, band interpolation and Boltzmann transport (40 atoms, 8 bands, 418 irreducible k-points): 4 s on 4 vCPUs (Intel Xeon).", "Together these used 1.7 vCPU-hours."]}}